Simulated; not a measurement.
{"formula": "Dy3CuGeSe7", "space_group": "P6_3", "property": "point defect", "of": {"defect": "Al on Ge's site"}, "method": {"name": "r²SCAN supercell at one k-point, searched from several starting structures in PBEsol, corrected for its size, and set against HSE06's band edges", "program": "VASP 6.6.1, with our DFT code for the band edges and the permittivity, and pydefect 0.10.1 for the correction", "known_error": "Twenty-four acceptors' levels were 0.26 eV from measured ones on average, and mostly too deep, and localised holes were up to 0.8 eV too deep; formation energies were 0.5 eV off for Schottky and Frenkel pairs, nearly all in halides, and a like calculation of neutral oxygen vacancies was 0.8 eV off."}, "notes": ["Charges from +1 to −1 were calculated, in a supercell of 48 atoms whose images lie 10.2 Å apart. There, at one mean-value k-point, away from Γ, VASP relaxed eight defect structures with PBEsol, and then, with r²SCAN, the best at each charge that the defect held. A relaxation stops, often at its first step in the second functional, once it is predicted to gain under 4 meV more in the first or 8 meV in the second, and that gain is counted. One that runs out of steps may have up to 50 meV left. The size correction (after Kumagai and Oba) uses a static permittivity of 16.3 to 16.6 by axis.", "Aligned by the mean electrostatic potential, HSE06's valence-band top lies 0.38 eV below r²SCAN's, and its conduction-band bottom 0.18 eV above r²SCAN's, whose gap is 1.48 eV with the supercell's settings. The 4f electrons of Dy are held in the core, so any band edge, level or trapping that they would bring is left out. Unless it is said below, a deep level stays put while those edges move, so its depth changes by that edge's shift.", "Only the nearest neighbours are listed, so longer bonds may be left out.", "The remaining notes are on the crystal's structure and ground state.", "Dy is calculated as trivalent, with its 4f electrons held in the core, so their moment and levels are left out. Its PAW file is pslibrary's, regenerated with an added f projector that was set by agreement with VASP.", "r²SCAN puts Cu's and Ag's filled d levels too high, so such a compound's gap is typically 0.6 to 1.1 eV too narrow, and can close."], "caution": "Some of these results are doubtful; see the notes after them.", "structure": {"cell": {"a": 10.234, "c": 6.168}, "sites": [["Dy", "6c", 0.1411, 0.3574, 0], ["Cu", "2a", 0, 0, 0.4271], ["Ge", "2b", "1/3", "2/3", 0.5832], ["Se", "2b", "1/3", "2/3", 0.2031], ["Se", "6c", 0.0931, 0.5719, 0.746], ["Se", "6c", 0.107, 0.262, 0.4485]], "relaxed_in": "r²SCAN", "starting_structure": "a measured one from the Crystallography Open Database"}, "values": {"host_band_gap_eV": 2.04, "stable_charges": [0, -1], "further_charges_may_be_stable": true, "transition_levels": [{"charges": "0/-1", "above_valence_band_eV": 0.24, "below_conduction_band_eV": 1.79}], "formation_energy_with_fermi_level_at_valence_band_top_eV": {"0": 1.01, "-1": 1.25}, "formation_energy_with_fermi_level_in_mid_gap_eV": 0.23, "growth_for_these_energies": {"favours_the_defect": "most", "chemical_potentials_from_elements_at_0_K_eV": {"Al": -1.89, "Ge": 0.0}, "in_equilibrium_with": ["the phases into which the crystal would decompose, in its place", "elemental Ge", "solid GeSe₂ from the Materials Project", "solid Cu₅Ge₂Se₇ (structure by analogy)", "solid CuAlGeSe₄ from the Materials Project"]}, "unpaired_electrons": {"0": 1, "-1": 0}}, "ground_state": {"method": "r²SCAN", "program": "our DFT code", "energy_above_hull_meV_per_atom": 7, "magnetic_order_without_4f_moments": "none"}, "notes_on_the_results": {"notes": ["At the level (0/−1) the hole is localised on a single Cu (one with 3 Se neighbours), though it is at the point of spreading. Its energy is taken from the orbital that it empties, in the distorted cell with that orbital filled, since r²SCAN would spread it out, and moves with the valence-band top from r²SCAN to HSE06. In our tests holes that spread this far over their neighbours came out 0.2 to 0.3 eV too deep in a cell of the usual size. So this acceptor may really be shallow. It isn't known whether the defect can turn positive, since no starting structure put a second hole into the first one's distortion.", "At a charge of −1, it has 4 Se at 2.34 to 2.38 Å, where Ge had 4 Se at 2.36 Å. At a charge of 0 the defect has the localised hole. 31% of its orbital is on one Cu, with 25% in all on three Se nearby. The Cu's 3 bonds to Se, of 2.34 Å, change by between −0.03 and +0.01 Å.", "These energies put the crystal 7 meV per atom above its competing phases of other formulas, which is within the functional's error, so it is taken as level with them, which narrows the chemical potentials' range or fixes them.", "The following capture's numbers are only for information, and aren't settled, since the carrier is loosely trapped, and in GaN such a one's emission came out 0.8 eV too low. At a charge of 0 the defect can capture an electron from the conduction-band bottom, which frees 1.79 eV. The atoms then move, by 2.8 amu^½ Å in mass-weighted distance, and give 0.21 eV to phonons, so the emission peaks at 1.58 eV. Of that relaxation, 0.10 eV is the correction for the cell's size, mostly for the ions' polarisation beyond it. The motion and its forces are only those within the cell. By the forces that set off that motion, the phonons' mean energy is 17 meV, and so the Huang–Rhys factor is 12. That makes the band 0.14 eV wide at half its height in the cold, and 0.25 eV at 300 K. The two states' parabolas cross 3.0 eV up, which is the classical barrier to capture without light. Any error in HSE06's gap passes into these energies.", "With the Fermi level less than 0.78 eV below the conduction-band bottom its energy is below zero, so it would form until it had pushed the Fermi level back."]}, "run_times": {"this_property": ["Our DFT code, r²SCAN single point (24 atoms, 36 k-points): 47 s on 4 vCPUs (AMD EPYC).", "Our DFT code, HSE06 single point with band energies (24 atoms, 45 k-points, bands at 2 k-points): 5.0 min on 32 vCPUs (AMD EPYC).", "Our DFT code, r²SCAN single point with band energies (24 atoms, 45 k-points, bands at 4 k-points): 56 s on 4 vCPUs (AMD EPYC).", "Our DFT code, r²SCAN DFPT Γ-point phonons, permittivity and Born charges with their ground state (24 atoms, 45 k-points, 288-point k-mesh for the field's response in a reduced basis): 59 min on 16 vCPUs (AMD EPYC).", "pydefect, finite-size charge corrections, 11 runs: 2 to 3 s each on 4 vCPUs (AMD EPYC), summing to 25 s.", "Its runs, timed or not, include those on the perfect crystal, and any on an element, but not those behind its hull of competing phases."]}}